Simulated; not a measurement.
{"material": "P4₂/nmc ZrO₂(001) on Im-3m Ta(100)", "what": "A dielectric film's permittivity, and the inverse capacitance of its ideal interface, calculated in r²SCAN+rVV10", "check_against_measurements": "The interface capacitance from this method failed its check against measurements, so it is only an ideal, abrupt interface's and shouldn't be taken for a real device's. On six measured capacitors it did worse than guessing, being about 60 m²/F too low for two of amorphous Al₂O₃, for which sapphire stood in, and from 7 too low to 9 too high for the others. The permittivities were far better than guessing, but also missed the bars that were set beforehand: the static one through a few crystals with soft modes, and the electronic one narrowly.", "cell": {"method": "Both lattices are from r²SCAN+rVV10 in VASP, and the electrode is strained to fit the film. This is the pair's smallest fit, whose faces needn't be those that would grow. The learned potential PET-MAD, with D3's dispersion, relaxed 32 placings and chose the endings and how the two lie. r²SCAN+rVV10 in our DFT code then relaxed the stack to 0.01 eV/Å, within any symmetry that it nearly had, and with the electrode's last 3 Å held where that potential left it. The DFT runs have no spin. It wasn't searched for unstable modes, and nothing tests whether the two would react.", "film": {"bulk_lattice_lengths_A": [3.596, 3.596, 5.201], "atoms": 108, "thickness_between_outer_atoms_A": 23.1, "plane_at_the_interface_before_relaxing": "4 O"}, "electrode": {"bulk_lattice_lengths_A": [3.294, 3.294, 3.294], "atoms": 30, "thickness_between_outer_atoms_A": 8.4, "plane_at_the_interface_before_relaxing": "5 Ta", "strain_in_the_plane": "−2.4% and −2.4%"}, "shortest_distance_across": "1.99 Å, from the electrode's Ta to the film's O"}, "definitions": "The permittivity is along the film's normal. For a film of thickness t, 1/C per area is t/(ε ε₀) plus this one interface's inverse capacitance, and a capacitor's other interface adds its own. t counts from where the film would begin if all its atoms had the density of its middle, and each Å by which that plane is moved into the film adds 11.29/ε m²/F. A negative value only means that the film acts thinner than t. The added oxide thickness is the same quantity in Å of SiO₂. The electrode's imperfect screening is included. A small part of that, the Fermi level's rise within its bands, was worked out from its levels outside the program. Here t counts from 1.38 Å above the electrode's highest atom. Our DFT code's own output counts t from the input's dielectric_boundary, midway between the two sides, and lacks that small part, so it prints another value.", "with_relaxed_ions": {"method": "r²SCAN+rVV10, on 4×4 k-points with 0.15 eV of Gaussian smearing. A charged sheet over the film draws in 3×10¹² electrons per cm², and the values come from a straight line through the potential's change in the film. The ions relax in its field, at 0 K, with the film free along its normal and in shear but clamped in its plane. Constant forces cancel those that the first relaxation left.", "program": "Our DFT code (PAW, 500 eV)", "known_error": "The permittivity was a median of 4% from measurements at room temperature, on 39 crystals, but four of the five measured above 30 came out 18 to 110% too high. The inverse capacitance failed its check, and in trials on about 40 stacks a thicker film, a tighter relaxation or an electrode's finer k-mesh moved it by up to 0.8 m²/F, but for one that then fell into another structure.", "warnings": ["Some of these results are doubtful; see the notes after them."], "errors_from_the_lines_bend_and_any_leak_alone": {"permittivity": 0.4, "inverse_capacitance_m2_per_F": 0.2}, "static_permittivity": 17.6, "inverse_interface_capacitance_m2_per_F": -0.7, "added_oxide_thickness_A": -0.2, "notes_on_the_results": {"warnings": ["The gate stack's results may be inaccurate because the permittivity varies by 2.1% near the middle of the film. Use a thicker film of one material."]}}, "with_frozen_ions": {"method": "r²SCAN+rVV10, on 4×4 k-points with 0.15 eV of Gaussian smearing. A charged sheet over the film draws in 3×10¹² electrons per cm², and the values come from a straight line through the potential's change in the film. The ions are frozen.", "program": "Our DFT code (PAW, 500 eV)", "known_error": "The permittivity was 5% too high on average, against 36 measured crystals. This inverse capacitance wasn't compared with measurements. A k-mesh twice as fine moved it by up to 0.3 m²/F on ten electrodes. VASP repeated it within 0.5 on five of the six stacks that had a value in both codes.", "errors_from_the_lines_bend_and_any_leak_alone": {"permittivity": 0.02, "inverse_capacitance_m2_per_F": 0.1}, "electronic_permittivity": 4.7, "inverse_interface_capacitance_m2_per_F": -2.3, "added_oxide_thickness_A": -0.8}, "bulk_crystal": {"method": "The dielectric response of the film's bulk crystal in r²SCAN+rVV10, along the film's normal, at 0 K and in a fixed cell", "program": "our DFT code", "known_error": "Against measurements, the electronic value was 5% too high on average (41 crystals). The static one was a median of 5% off (43), but up to 60% too high where a mode is soft, and over three times too high in rutile.", "warnings": ["Some of these results are doubtful; see the notes after them."], "pressure_at_this_lattice_GPa": -0.3, "static_permittivity": 18.1, "electronic_permittivity": 4.73, "notes_on_the_results": {"warnings": ["The static dielectric tensor may be off by 0.1% because a polar mode is soft. Rerun with .accuracy('high') and without any SCF tolerance, then compare the two tensors."]}}, "structure": {"about": "As relaxed above. The first 108 atoms are the film's.", "cell_in_the_plane_A": [[7.192, 0.0], [0.0, 7.192]], "symbols": "O Zr O O Zr O O Zr O O Zr O O Zr O O Zr O O Zr O O Zr O O Zr O O Zr O O Zr O O Zr O O Zr O O Zr O O Zr O O Zr O O Zr O O Zr O O Zr O O Zr O O Zr O O Zr O O Zr O O Zr O O Zr O O Zr O O Zr O O Zr O O Zr O O Zr O O Zr O O Zr O O Zr O O Zr O O Zr O O Zr O Ta Ta Ta Ta Ta Ta Ta Ta Ta Ta Ta Ta Ta Ta Ta Ta Ta Ta Ta Ta Ta Ta Ta Ta Ta Ta Ta Ta Ta Ta", "positions_A": "1.89 0.11 38.95; 1.89 1.94 38.01; 7.28 1.63 37.10; 1.89 -0.21 36.30; 7.28 0.06 35.35; 7.28 1.84 34.35; 1.89 0.07 33.74; 1.88 1.86 32.73; 0.09 1.86 31.71; 1.88 0.06 31.15; 0.09 0.06 30.12; 0.09 1.86 29.09; 1.88 0.06 28.55; 1.88 1.86 27.52; 0.08 1.86 26.48; 1.88 0.06 25.95; 0.09 0.05 24.91; 0.08 1.85 23.87; 1.88 0.05 23.35; 1.85 1.85 22.29; 7.25 1.88 21.25; 1.83 0.04 20.74; 0.11 7.12 19.53; 0.18 1.86 18.59; 2.06 0.12 18.04; 1.68 1.83 16.91; 6.99 1.33 15.89; 1.89 3.70 38.95; 1.89 5.54 38.01; 7.28 5.23 37.10; 1.89 3.39 36.30; 7.28 3.66 35.35; 7.28 5.44 34.35; 1.89 3.66 33.74; 1.88 5.46 32.73; 0.09 5.46 31.71; 1.88 3.66 31.14; 0.09 3.66 30.12; 0.09 5.45 29.09; 1.88 3.65 28.54; 1.88 5.45 27.52; 0.08 5.45 26.47; 1.88 3.66 25.94; 0.08 3.65 24.90; 0.08 5.46 23.85; 1.86 3.65 23.31; 1.87 5.46 22.32; 0.11 5.35 21.21; 1.92 3.55 20.66; 7.23 3.58 19.78; 0.49 5.25 18.57; 2.41 3.46 17.92; 2.42 5.38 17.18; 0.81 5.89 15.91; 5.48 -0.40 38.96; 5.48 1.36 38.03; 3.68 1.63 37.10; 5.48 -0.04 36.30; 3.68 0.06 35.35; 3.69 1.84 34.35; 5.48 0.05 33.73; 5.48 1.85 32.73; 3.68 1.86 31.71; 5.48 0.06 31.14; 3.68 0.06 30.12; 3.68 1.86 29.10; 5.48 0.06 28.54; 5.48 1.86 27.52; 3.68 1.86 26.50; 5.48 0.06 25.94; 3.68 0.06 24.91; 3.68 1.86 23.90; 5.47 0.05 23.32; 5.48 1.87 22.33; 3.68 1.76 21.34; 5.56 7.13 20.66; 3.65 0.00 19.81; 4.14 1.72 18.87; 5.93 7.03 17.90; 5.46 1.80 17.26; 3.67 1.59 16.21; 5.48 3.19 38.96; 5.48 4.96 38.03; 3.68 5.22 37.10; 5.48 3.56 36.30; 3.68 3.66 35.35; 3.69 5.44 34.35; 5.48 3.65 33.73; 5.48 5.44 32.73; 3.68 5.46 31.71; 5.48 3.66 31.14; 3.68 3.65 30.12; 3.68 5.45 29.10; 5.48 3.65 28.55; 5.48 5.45 27.52; 3.68 5.45 26.50; 5.48 3.65 25.95; 3.68 3.65 24.92; 3.67 5.45 23.91; 5.49 3.65 23.36; 5.50 5.45 22.29; 3.67 5.47 21.36; 5.46 3.64 20.79; 3.71 3.57 19.68; 3.70 5.43 18.84; 5.61 3.70 18.14; 6.20 5.20 16.87; 4.29 5.67 16.25; 3.86 3.61 6.00; 4.58 5.77 7.51; 3.87 3.61 9.19; 4.57 5.74 10.96; 3.87 3.58 12.65; 4.36 5.73 14.25; 5.30 0.74 6.00; 6.02 2.89 7.51; 5.30 0.73 9.19; 6.03 2.88 10.94; 5.35 0.71 12.66; 6.37 2.78 14.42; 0.98 2.18 6.00; 1.70 4.33 7.51; 0.99 2.18 9.19; 1.68 4.33 10.92; 1.06 2.22 12.58; 1.44 4.48 14.35; 2.42 6.49 6.00; 3.14 1.45 7.51; 2.42 6.49 9.19; 3.18 1.47 10.94; 2.41 6.47 12.53; 3.21 1.36 14.28; 6.74 5.05 6.00; 0.27 0.02 7.51; 6.73 5.05 9.19; 0.27 0.03 10.95; 6.64 5.08 12.66; 0.50 0.11 14.37"}, "run_times": ["structure search with the learned potential PET-MAD and D3 (138 atoms): 315 s on 16 vCPUs (Intel Xeon).", "r²SCAN+rVV10 relaxation of the stack in our DFT code (138 atoms): 1,919 s on 16 vCPUs (AMD EPYC).", "r²SCAN+rVV10 gating of the stack with frozen ions in our DFT code (138 atoms): 673 s on 32 vCPUs (AMD EPYC).", "r²SCAN+rVV10 gating of the stack with relaxed ions in our DFT code (138 atoms): 3,950 s on 60 vCPUs (Intel Xeon).", "r²SCAN+rVV10 dielectric response of the bulk crystal in our DFT code (6 atoms): 16 s on 16 vCPUs (AMD EPYC)."]}